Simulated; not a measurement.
{"formula": "MoRu7", "space_group": "P-6m2", "property": "thermal expansion", "method": {"name": "the quasi-harmonic approximation to first order (Grüneisen's relation), by finite displacements in r²SCAN", "program": "The DFT code for the forces and stresses, with our own scripts for the phonons and their sums", "known_error": "In our test of r²SCAN on 24 metals, mostly elements, the mean coefficient near 300 K was typically 10% from the measured one, and nine in ten were within 27%, while along an axis r²SCAN and PBEsol differed by up to 7 × 10⁻⁶/K in seven metals, and by 17 in a layered one."}, "notes": ["The phonons are frozen waves at 2 special wavevectors, in supercells of up to 16 atoms, with the crystal pulled and pushed by up to 0.8%.", "The modes and the stiffness are kept as at 0 K, so above 300 K a real crystal's coefficient usually rises further than these do.", "The full quasi-harmonic approximation, which lets the crystal soften as it swells and here, as a simplification, takes each frequency as a straight line in the strain, is no surer than the first order.", "In our test, a finer set of wavevectors typically moved the Grüneisen parameter of a group of modes by under 0.1, but by up to 0.4, and its mean frequency by up to 6%.", "The listed modes are at the volume of 0 K, and their Grüneisen parameters are for pressure from all sides. A single mode's is less sure than a group's, above all at a low frequency.", "In a metal the axes are much less sure than their mean.", "Left out are defects, melting and other changes of phase, and any anharmonicity beyond the modes' shift with strain.", "A mean coefficient is over the directions, and at one temperature unless a range is named. The bulk moduli are Reuss's bound. Those at 0 and 300 K are the static lattice's at those temperatures' volumes, so they have only the softening that comes from swelling. The modes are grouped by frequency, and their Grüneisen parameters are weighted by heat capacity. Those, the thermal pressures and any compliances are at the volume of 0 K with zero-point motion, and the mean coefficient is the thermal pressure over three times the modulus there."], "structure": {"cell": {"a": 5.436, "c": 4.293}, "sites": [["Mo", "1a", 0, 0, 0], ["Ru", "1d", "1/3", "2/3", 0.5], ["Ru", "3j", 0.497, 0.503, 0], ["Ru", "3k", 0.8311, 0.1689, 0.5]], "relaxed_in": "r²SCAN", "starting_structure": "an ordered model of a disordered alloy, made by putting other elements into a structure from the Materials Project or the Crystallography Open Database and relaxing it with the learned potential PET-OMat"}, "values": {"mean_linear_expansion_at_300_K_1e-6_per_K": 6.2, "expansion_by_axis_at_300_K_1e-6_per_K": {"a": 5.0, "b": 5.0, "c": 8.7}, "thermal_pressure_by_axis_at_300_K_MPa_per_K": {"a": 5.4, "b": 5.4, "c": 7.5}, "compliances_at_0_K_per_TPa": {"S11 + S12": 1.5, "S13": -0.42, "S33": 1.78}, "mean_linear_expansion_by_temperature_1e-6_per_K": {"100 K": 3.6, "200 K": 5.7, "300 K": 6.2, "400 K": 6.5, "500 K": 6.6, "700 K": 6.7, "1000 K": 6.9, "1300 K": 7.0}, "mean_linear_expansion_from_300_to_1000_K_1e-6_per_K": 6.7, "fully_quasi_harmonic_expansion_at_300_K_1e-6_per_K": 6.5, "electrons_part_of_expansion_1e-6_per_K": 0.1, "mean_gruneisen_parameter_at_300_K": 2.12, "mean_frequency_by_third_of_the_modes_cm-1": {"lowest": 153, "middle": 196, "highest": 237}, "gruneisen_parameter_by_third_of_the_modes": {"lowest": 2.0, "middle": 2.1, "highest": 2.3}, "part_of_mean_expansion_by_third_of_the_modes_1e-6_per_K": {"lowest": 2.0, "middle": 2.1, "highest": 2.1}, "thermal_pressure_at_300_K_MPa_per_K": 6.0, "zero_point_swelling_percent_of_volume": 0.28, "volume_at_300_K_Å3_per_atom": 13.82, "density_at_300_K_g_per_cm3": 12.07, "static_bulk_modulus_GPa": 327, "bulk_modulus_at_0_K_GPa": 323, "bulk_modulus_at_300_K_GPa": 318, "heat_capacity_at_constant_pressure_at_300_K_J_per_K_mol_atoms": 23.9, "specific_heat_at_300_K_J_per_g_K": 0.238, "electrons_part_of_heat_capacity_J_per_K_mol_atoms": 0.5, "calculated_wavevectors": [{"at": "M", "percent_of_zone": 50.0, "modes_as_cm-1_and_gruneisen_parameter": [[117, 1.8], [123, 1.6], [123, 1.6], [126, 1.6], [162, 2.1], [162, 2.2], [175, 3.26], [178, 2.76], [181, 2.41], [186, 2.26], [191, 2.51], [195, 2.09], [202, 2.24], [203, 1.86], [205, 2.12], [208, 2.85], [209, 1.85], [214, 2.42], [220, 2.9], [226, 2.32], [229, 2.04], [238, 2.13], [241, 2.03], [243, 2.15]]}, {"at": "L", "percent_of_zone": 50.0, "modes_as_cm-1_and_gruneisen_parameter": [[148, 2.4], [155, 2.0], [158, 2.0], [158, 2.1], [160, 2.1], [165, 1.9], [168, 1.9], [171, 1.67], [172, 1.66], [176, 1.64], [179, 1.57], [180, 1.75], [218, 2.02], [219, 1.99], [219, 2.07], [221, 1.95], [237, 2.53], [238, 2.39], [240, 2.66], [241, 2.53], [246, 2.19], [247, 2.27], [248, 2.25], [257, 2.1]]}]}, "ground_state": {"method": "r²SCAN", "program": "dft", "energy_above_hull_meV_per_atom": 0, "magnetic_order": "none"}, "notes_on_the_results": {"notes": ["The wavevectors were chosen by the learned potentials PET-OMAD and PET-MAD, which give 6.1 and 8.2 × 10⁻⁶/K for the mean coefficient, on structures that the potentials relaxed and DFT didn't. In our tests such a set typically missed a denser one's mean coefficient by 1%, and one time in ten by 4%, and an axis by three times as much.", "No mode at these wavevectors has a negative Grüneisen parameter.", "In DFT the crystal has no imaginary mode at the wavevectors that were calculated for these numbers, near the volume that zero-point motion gives it. The electrons are smeared by 0.25 eV, which can hide an instability that comes from states near the Fermi level. The crystal is stable throughout the zone in the learned potentials PET-OMAD, PET-MAD and PET-OMat, on structures that the potentials relaxed and DFT didn't.", "A separate calculation of its harmonic spectrum, by frozen waves, found no imaginary mode at its own wavevectors."]}, "run_times": {"this_property": ["The learned potential PET-OMAD, relaxation, and quasi-harmonic phonons in supercells (8-atom unit cell): 95 s on 4 vCPUs (AMD EPYC).", "The learned potential PET-MAD, relaxation, and quasi-harmonic phonons in supercells (8-atom unit cell): 2.4 min on 4 vCPUs (AMD EPYC).", "The learned potential PET-OMat, relaxation, and quasi-harmonic phonons in supercells (8-atom unit cell): 91 s on 4 vCPUs (AMD EPYC).", "r²SCAN single point, 14 runs (8 atoms, 972 k-points): from 26 s to 71 s (530 eV cutoff) on 4 vCPUs, summing to 9.6 min.", "r²SCAN single point, 60 runs (16 atoms): from 18 s (120 k-points, 531 eV cutoff) to 31 s (140 k-points) on 16 vCPUs (AMD EPYC), summing to 24 min.", "Together these used 7.3 vCPU-hours."]}}